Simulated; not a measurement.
{"film": "amorphous InGaZnO₄ (cooled at 270 K/ps)", "defect": "an oxygen vacancy", "series": "Oxygen vacancies in amorphous InGaZnO₄ (cooled at 270 K/ps), from site to site", "method": "Plane-wave PAW DFT in our DFT code, at the one k-point (¼, ¼, ¼) and at the film's own fixed lattice. r²SCAN found the structures, with the middle of a smooth cutoff at 330 eV in the searches and then at 540 eV. HSE06, DD-PBE0 and HISS are single points at those structures, at 510 eV. DD-PBE0 has 1/ε∞ = 0.279 of exact exchange, by the film's calculated ε∞, and HISS is a double range-separated hybrid. An even number of electrons was relaxed without spin, and then tested for a lower magnetic state in r²SCAN, but in the hybrids only at saddles with a narrow gap. \"HSE06, relaxed\" is no single point, but has each structure converged again in HSE06. At each charge DFT relaxed starting structures about the site, and for a full shell that stayed there a learned potential proposed more. The lowest form at the site was taken, which needn't be the lowest in the cell. Where hops were searched, it then settled, step by step, into any lower minimum that it reaches with its electrons kept, either over less than 0.2 eV or, if that minimum is no hop away, by a way no higher than its lowest hop. Values are for the settled form unless they say otherwise. A vacancy lies at that O site of the perfect film which is left over when all O are matched to those by the least movement, so it can move while trapped electrons stay on some of the same metals. An ionised one often settles at another site, and its main level then includes that move. Annealing, which wasn't done, would let an ionised one find lower sites and the glass close up further about it, and so raise its levels. A formation energy has the Fermi level at the conduction edge, counts O from ½O₂ and H from ½H₂ at rest, and has Kumagai and Oba's correction for a charge's images. A level (q/q′) is the Fermi level at which those charges tie. Levels are counted from the same method's conduction edge in the perfect cell, with its atoms at rest, so a negative one is in the gap and a positive one in the band. That edge is at Γ, from a 2×2×2 mesh. Electrons that spread over more than a quarter of the atoms are the band's, and give no value. Atoms' shares and charges, lengths and harmonic wavenumbers are r²SCAN's. A free energy adds the ideal gas and three modes for each atom that comes or goes, and no other change in the film's vibrations or edges. To see whether the glass itself had relaxed, each full shell's form was undone, with any missing O put back in the best of up to 25 holes. A form one hop away wasn't, and may include such a gain. It's the end of one of the lowest few hops, and others may end lower. In, Ga and Zn count as bonded to O within 2.65, 2.35 and 2.5 Å, and to H within 2.45, 2.2 and 2.25. A bond to O is broken or made if it passes that by 0.15 Å on both sides. Coordinates are in Å from the O, the vacant site, the H or the middle of two H.", "film's_making": "The film is modelled by 8 cubic, periodic and stoichiometric cells of 168 atoms, with no surface and no hydrogen of their own. A learned potential cooled each from a melt, at 270 K/ps from 1,900 to 700 K, at no pressure. r²SCAN relaxed the cells to zero pressure, though a cube keeps a shear stress of about 1 GPa, and aged them: it put a vacancy (neutral, and +2) or a proton at each O, or a hydride beside each metal atom, relaxed, undid that and relaxed again, and kept any form that was over 0.04 eV lower with no O–O or metal–metal bond. A wider search can still find lower ones. A sputtered or ALD film isn't made so, and its structure may differ.", "known_errors": "At 34 sites r²SCAN's search was repeated with twice the effort and another seed. Of their 60 forms, 49 kept their energy within 0.05 eV. Seven came out lower, by up to 0.4 eV (about 30% of r²SCAN's gap), and four higher, by up to 0.75. Forms in five compositions were relaxed again in cells eight times as large, in r²SCAN at the lower cutoff and with no new search. Some bare vacancies then gave their electrons to the band, and fell by 0.4 to 1.5 eV (30% of r²SCAN's gap or more), so the small cell can hold forms that a film wouldn't. They were all three neutral ones whose filled level lay within 0.3 eV of the conduction edge, three of 13 from there to 0.7, and seven of nine at +1 within 0.6, but none of 13 deeper forms. With electrons kept at the defect, 39 levels moved by 0.05 eV (root mean square; 4% of that gap), and 81 formation energies by 0.06, but 20 others, in which more than five atoms move over 0.5 Å, by 0.18 (15%). At the same structures, 16 r²SCAN levels differed in VASP by 0.04 eV, and 40 formation energies by 0.07 (root mean squares; 3 and 5% of the gap). From each method's conduction edge, 29 levels lay on average 0.57 eV higher in r²SCAN than in the RPA with G₀W₀'s edge, and 0.40 higher in HSE06 (19 and 14% of G₀W₀'s gap). DD-PBE0's and HISS's differed from the RPA's by 2 and 5% of it (root mean squares), though their gaps are 17% wider. Where the ionised vacancy barely stays at its site, how far it settles depends on the search. ", "lab_check": "We found no measured thermodynamic level or formation energy of this defect in an amorphous film, so those and their trends with composition are unchecked. In crystalline ZnO, each method makes the vacancy deep, with no stable +1 charge, as is observed. Its filled level's depth there was 32% (1.0 eV) less than its absorption peak's energy in HSE06, which misses our bar of 0.8 eV, and 9 to 11% less in DD-PBE0 and HISS. With no bar set, 53 neutral vacancies' filled levels in amorphous InGaZnO₄ were compared with the mean optical depths of states in two sorts of transistor, which were put down to vacancies only by comparison with DFT. On average HSE06's were 17 and 31% too shallow, DD-PBE0's 36 and 13% too deep, and HISS's within 15%. HSE06's gap of amorphous InGaZnO₄ is 21% under measured ones, and DD-PBE0's and HISS's are 8 to 9% over.", "cell": {"atoms": "In24 Ga24 Zn24 O96", "side_Å": 12.91, "film's_density_g/cm³": 5.75}, "site": "cell 6, site 80 (In2Zn), an O that was chosen at random, apart from its cell's others", "that_O_in_the_perfect_film": {"its_metals_(and_how_many_O_each_has)": "Zn at 1.93 Å (4 O), In at 2.06 Å (5 O), In at 2.13 Å (6 O)", "Bader_charge_e": -1.26, "electron's_potential_energy_over_the_mean_at_O_eV": 0.93, "atoms_within_3.5_Å_xyz": "O 0.00 0.00 0.00; Zn -1.18 -1.28 0.82; In -0.21 2.04 0.23; In -0.73 -0.29 -1.98; O -1.58 1.69 -1.50; O 1.31 1.81 1.76; O -2.46 -1.11 -0.90; O 0.62 -1.17 2.76; O 0.83 0.89 -2.84; Ga 0.65 0.64 2.99; O -0.66 -3.12 0.40; Ga 2.03 1.81 -1.84; O 3.14 0.97 -0.57; O -0.01 -2.20 -2.56; O 1.26 3.13 -0.87"}, "cell's_gap_eV": {"r²SCAN": 1.33, "HSE06": 2.44, "DD-PBE0": 3.42, "HISS": 3.37, "HSE06, relaxed": 2.51}, "calculated_static_permittivity_in_the_correction": 12.3, "charges": [{"charge": "+2", "starting_structures": "28", "film's_change": {"furthest_move": "O by 2.00 Å", "move_over_0.5_Å": "5 O, 1 Ga, 1 Zn and 2 In", "bonds_broken": "2 In–O, 2 Ga–O and 1 Zn–O", "bonds_made": "1 In–O, 1 Ga–O and 1 Zn–O"}, "atoms_within_3.5_Å_xyz": "Zn -1.27 -1.35 0.73; In -0.47 1.94 0.31; O -1.70 0.34 1.33; O 1.12 1.21 1.46; O -1.43 1.49 -1.54; In -0.80 -0.39 -2.48; O -2.34 -1.13 -1.10; Ga 0.43 0.51 3.01; O 0.37 -1.30 2.77; O 0.83 0.84 -2.87; O 0.11 -2.19 -2.30; O -0.69 -3.08 0.45; Ga 1.98 1.80 -1.84; O 1.13 2.99 -0.79; O 3.11 0.88 -0.64; Ga 2.91 1.57 1.13", "formation_energy_eV": {"r²SCAN": 2.77, "HSE06": 3.02, "DD-PBE0": 3.89, "HISS": 4.01, "HSE06, relaxed": 3.11}, "of_which_the_images'_correction_in_r²SCAN_eV": 0.51, "a_lower_form_one_hop_away": {"hop": "the vacancy moves", "barrier_in_r²SCAN_eV": 0.34, "formation_energy_eV": {"r²SCAN": 2.67, "HSE06": 2.83, "DD-PBE0": 3.68, "HISS": 3.73, "HSE06, relaxed": 2.9}}}, {"charge": "+1", "starting_structures": "2, of which 2 gave electrons to the conduction band", "no_form": "r²SCAN found none here, and the hybrids weren't tried."}, {"charge": "0", "starting_structures": "31, of which 8 gave electrons to the conduction band", "trapped_electrons": {"of_the_highest_filled_level": "In with 4 O has 21% (and gains 0.63 e), Zn with 3 O has 17% (and gains 0.36 e)", "closest_of_those_metals": "In–Zn at 2.93 Å, against 3.51 in the perfect film"}, "film's_change": {"furthest_move": "In by 0.36 Å"}, "atoms_within_3.5_Å_xyz": "Zn -1.14 -1.07 0.76; In -0.32 1.70 0.28; In -0.82 -0.31 -2.12; O 1.33 1.67 1.72; O -1.62 1.61 -1.57; O -2.44 -1.08 -0.91; O -0.59 -2.93 0.37; O 0.85 0.79 -2.79; O 0.63 -1.17 2.77; Ga 0.67 0.64 3.05; Ga 1.99 1.80 -1.81; O 3.13 0.93 -0.58; O 1.15 3.02 -0.80; O -0.02 -2.20 -2.59", "trapped_electrons'_Kohn–Sham_level_eV": {"r²SCAN": -0.3, "HSE06": -0.8, "DD-PBE0": -1.63, "HISS": -1.22, "HSE06, relaxed": -0.92}, "formation_energy_eV": {"r²SCAN": 3.42, "HSE06": 3.22, "DD-PBE0": 3.29, "HISS": 3.64, "HSE06, relaxed": 3.22}}], "level_(+2/0)_from_the_conduction_edge_eV": {"r²SCAN": 0.33, "HSE06": 0.1, "DD-PBE0": -0.3, "HISS": -0.19, "HSE06, relaxed": 0.06}, "that_level_with_the_lower_forms_one_hop_away_eV": {"r²SCAN": 0.38, "HSE06": 0.2, "DD-PBE0": -0.2, "HISS": -0.05, "HSE06, relaxed": 0.16}, "stable_charge_at_the_conduction_edge,_before_any_hop": {"r²SCAN": "+2", "HSE06": "+2", "DD-PBE0": "0", "HISS": "0", "HSE06, relaxed": "+2"}, "those_methods_agree_on_it": false, "notes": ["At charge 0, r²SCAN's search found a way under 0.2 eV high on which it gives electrons to the conduction band."], "note_on_the_runs": "A run of rough relaxations has up to four, with the time of all and the steps of the longest.", "run_times": ["rough r²SCAN relaxations of a search, in our DFT code, 28 runs (167 to 168 atoms): 38 to 596 s each on 8 vCPUs (AMD EPYC).", "relaxations with a learned potential, and not DFT, 2 runs (167 atoms): 4 to 6 s each on one shared H100.", "r²SCAN relaxation and single point, in our DFT code, 3 runs (167 to 168 atoms): 172 to 225 s each on 8 vCPUs (AMD EPYC).", "single points in HSE06, DD-PBE0, HISS, with the search for lower states, in our DFT code, 3 runs (167 to 168 atoms): 37 to 74 s each on one H200.", "HSE06 relaxation and single point, in our DFT code, 3 runs (167 to 168 atoms): 21 to 37 s each on one H200.", "the molecule O₂ in each method, in our DFT code (2 atoms): 69 s on one H200.", "r²SCAN force constants by finite differences, in our DFT code (168 atoms): 170 s on 8 vCPUs (AMD EPYC).", "single points in r²SCAN, HSE06, DD-PBE0, HISS, with the search for lower states, in our DFT code (168 atoms): 133 s on one H200.", "single points in HSE06, with the search for lower states, in our DFT code (168 atoms): 43 s on one H200."]}